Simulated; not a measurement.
{"formula": "KMo3Te3", "space_group": "P6_3/m", "property": "electric field gradients and quadrupole couplings", "method": {"name": "r²SCAN+rVV10", "program": "dft", "known_error": "These runs use's own PAW data, which differ from the ground state's."}, "notes": ["The gradients are for atoms at rest. Vzz is the tensor's principal value of largest size. A coupling is the size of eQVzz/h, for the isotope's tabulated quadrupole moment Q (Stone, IAEA, INDC(NDS)-0833, 2021).", "Spin–orbit coupling is left out, which can move the gradients at and beside Te. In our tests it moved some heavy elements' by next to nothing, and Bi's in Bi₂Se₃ by over half."], "caution": "Some of these results are doubtful; see the notes after them.", "values": {"sites": {"K": {"Vzz_1e21_V_per_m2": 0.42, "asymmetry": 0.0, "Vzz_axis": "along c", "isotope": "39K", "quadrupole_coupling_size_MHz": 0.606, "highest_NQR_line_MHz": 0.303}, "Mo": {"Vzz_1e21_V_per_m2": -6.79, "asymmetry": 0.43, "isotope": "95Mo", "quadrupole_coupling_size_MHz": 3.61, "highest_NQR_line_MHz": 1.05}, "Te": {"Vzz_1e21_V_per_m2": -17.7, "asymmetry": 0.77}}}, "structure": {"cell": {"a": 9.637, "c": 4.589}, "sites": [["K", "2c", "1/3", "2/3", 0.25], ["Mo", "6h", 0.031, 0.1711, 0.25], ["Te", "6h", 0.3659, 0.3009, 0.25]], "relaxed_in": "r²SCAN+rVV10", "starting_structure": "a calculated one from the Materials Project"}, "ground_state": {"method": "r²SCAN+rVV10", "program": "dft", "energy_above_hull_meV_per_atom": 0, "magnetic_order": "none"}, "notes_on_the_results": {"notes": ["At Mo and Te, a coarser mesh of k-points may change the gradient by up to a quarter, or by 0.04 × 10²¹ V/m² where it is small.", "The remaining notes are on the crystal's structure and ground state.", "The ground state's bands, in r²SCAN+rVV10, touch or overlap only slightly, and that functional can close a real gap."]}, "run_times": {"this_property": ["r²SCAN+rVV10 single point with electric field gradients (14 atoms, 686 k-points): 70 s on 4 vCPUs (Intel Xeon).", "r²SCAN+rVV10 single point with electric field gradients on a coarser k-mesh as a check (14 atoms, 275 k-points): 55 s on 4 vCPUs (Intel Xeon).", "Together these used 8.3 vCPU-minutes."]}}